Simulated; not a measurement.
{"formula": "MnNi6Ga5", "space_group": "Cmmm", "property": "orbital make-up of the electronic states", "method": {"name": "r²SCAN, with Löwdin's projections of the states", "program": "our DFT code", "known_error": "In our tests on 61 crystals, our DFT code and VASP agreed within 0.05 eV on a centre and 1 point on a share nine times in ten, but another choice of orbitals often changes a share by 10 to 60% of itself, and typically moves a centre by 0.1 eV, or by 0.3 for an early metal's d and 0.7 for a metal's p."}, "notes": ["Our DFT code projects the states on free atoms' orbitals, made orthogonal by Löwdin's method, and our own script averages over energy, so counts and shares are approximate.", "A shell's centre is the mean energy of the middle 80% of its filled states, over all its element's atoms, and its marks are the means around their 10% and 90% points. Its count includes its share of the bonds, so a formally empty shell has one too.", "Energies are from the Fermi level, and states are counted down to −12 eV, or −17 for Ga 4s and Ga 4p. A shell may have gaps between its marks, so its centre is a mean and needn't be a level. Weight in a distant band can pull a mark far out, and the centre too.", "Densities of states are of both spins, and are converged to about 5%, except beside narrow peaks and in dips. Those at the Fermi level are averaged over about 0.1 eV, so beside a steep edge they take in its tail.", "The rest of the states lies in shells that aren't named, such as most elements' outer s, or in no orbital, as between the atoms. Most metals' empty p shells aren't projected on, so their neighbours' counts and shares take in part of that weight.", "The remaining notes are on the crystal's structure and ground state.", "r²SCAN can give a metal moments that are too large, or that the real one lacks, and can choose the wrong order."], "values": {"filled_shells": {"Mn 3d": {"electrons_per_atom": 5.6, "centre_eV": -3.09, "lower_mark_eV": -4.8, "upper_mark_eV": -1.3}, "Ni 3d": {"electrons_per_atom": 8.9, "centre_eV": -2.18, "lower_mark_eV": -3.9, "upper_mark_eV": -0.9}, "Ga 4s": {"electrons_per_atom": 1.1, "centre_eV": -7.77, "lower_mark_eV": -10.8, "upper_mark_eV": -4.0}, "Ga 4p": {"electrons_per_atom": 2.5, "centre_eV": -4.57, "lower_mark_eV": -8.9, "upper_mark_eV": -1.3}}, "states_at_the_fermi_level_per_eV_per_atom": 0.44, "mean_states_per_eV_per_atom_in_ranges_from_the_fermi_level": {"−1.5 to 0 eV": 0.74, "−0.3 to 0 eV": 0.53, "0 to 0.3 eV": 0.4, "0 to 1.5 eV": 0.35}, "shares_at_the_fermi_level_percent": {"Ni 3d": 59, "Ga 4p": 23, "Mn 3d": 6, "Ga 4s": 5, "the rest": 8}, "states_at_the_fermi_level_per_eV_per_atom_of_its_element": {"Mn 3d": 0.3, "Ni 3d": 0.52, "Ga 4s": 0.052, "Ga 4p": 0.25}}, "structure": {"cell": {"a": 4.082, "b": 12.285, "c": 5.73}, "sites": [["Mn", "2a", 0, 0, 0], ["Ni", "4l", 0, 0.5, 0.2608], ["Ni", "8n", 0, 0.1714, 0.2497], ["Ga", "2d", 0, 0, 0.5], ["Ga", "4i", 0, 0.3398, 0], ["Ga", "4j", 0, 0.3338, 0.5]], "relaxed_in": "r²SCAN", "starting_structure": "a calculated one from the Alexandria database"}, "ground_state": {"method": "r²SCAN", "program": "our DFT code", "energy_above_hull_meV_per_atom": 31, "magnetic_order": "antiferromagnetic"}, "notes_on_the_results": {"notes": ["Within 1.5 eV of the Fermi level the density of states, per eV and atom and averaged over about 0.1 eV, is highest (2.09) at the lower end of that range. Within 1.5 eV of the Fermi level it is lowest (0.28) at +1.00 eV."]}, "run_times": {"this_property": ["Our DFT code, r²SCAN single point with density of states (24 atoms, 9×9×9 k-mesh, 17×17×17 k-mesh for the density of states, spin-polarised): 9.7 min on 16 vCPUs (Intel Xeon)."]}}